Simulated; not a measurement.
{"formula": "Lu3TaO7", "space_group": "P-1", "property": "Seebeck coefficient against doping and temperature", "of": {"carriers": "holes"}, "method": {"name": "Boltzmann equation at a constant relaxation time, on r²SCAN's bands with spin–orbit coupling", "program": "The DFT code and BoltzTraP2 26.3.1", "known_error": "In our only tests with gaps over 1 eV in r²SCAN, on three oxides and TiCoSb, whose gaps reach 2.2 eV, it fell short of all 14 measured coefficients, typically by a third."}, "notes": ["r²SCAN puts lutetium's filled 4f level too high, which may make the holes too heavy. In our tests on 66 wide-gap oxides of Lu, their conductivity mass in r²SCAN was typically 1.5 times that on HSE06's bands, and in 20 it was over twice that.", "BoltzTraP2 interpolated the bands from 232 k-points that symmetry leaves distinct, and misses further points near the edges by about 1 meV.", "Each mass is that of one parabolic band with as many holes and the same conductivity or Seebeck coefficient.", "The values without an axis are for grains of all orientations side by side. In so low a symmetry the axes are the conductivity's principal ones, which are found anew at each doping and temperature.", "While one sign of carrier conducts, the coefficient depends on how the relaxation time changes with energy, and not on its length. The second set of values has scattering in proportion to the density of states, which in doped crystals missed measurements by more, nearly always falling short, and sometimes had the wrong sign.", "Doping only moves the Fermi level in the static crystal's bands, which is crude at 10²¹ per cm³. Phonon drag and polarons are left out, and whether the crystal can be so doped or so heated isn't calculated.", "The remaining notes are on the crystal's structure and ground state.", "In a wide-gap oxide of Ti, V, Nb, Ta, Mo or W, the gap in r²SCAN is typically 0 to 15% below the measured edge of absorption, by our tests.", "With spin–orbit coupling a gap in r²SCAN is usually too narrow, so it needn't be nearer the real one than the gap without."], "caution": "Some of these results are doubtful; see the notes after them.", "values": {"net_doping_per_cm3": [1e+18, 1e+19, 1e+20, 1e+21], "seebeck_coefficient_microvolt_per_K": {"300 K": [653, 455, 265, 110], "600 K": [758, 559, 362, 172], "900 K": [800, 602, 404, 207]}, "seebeck_coefficient_with_scattering_by_density_of_states_microvolt_per_K": {"300 K": [558, 361, 170, 11], "600 K": [680, 481, 284, 100], "900 K": [744, 546, 348, 158]}, "seebeck_coefficient_by_axis_microvolt_per_K": {"best conducting": {"300 K": [652, 454, 264, 108], "600 K": [755, 557, 359, 169], "900 K": [796, 597, 399, 202]}, "second": {"300 K": [644, 447, 257, 113], "600 K": [758, 560, 363, 179], "900 K": [811, 613, 415, 222]}, "third": {"300 K": [678, 481, 290, 117], "600 K": [772, 574, 375, 179], "900 K": [808, 610, 411, 213]}}, "conductivity_over_relaxation_time_1e18_per_ohm_m_s": {"300 K": [0.0085, 0.084, 0.79, 5.1], "600 K": [0.0038, 0.038, 0.37, 3.1], "900 K": [0.0025, 0.025, 0.24, 2.1]}, "conductivity_over_relaxation_time_by_axis_1e18_per_ohm_m_s": {"best conducting": {"300 K": [0.018, 0.18, 1.7, 11], "600 K": [0.008, 0.08, 0.78, 6.4], "900 K": [0.0051, 0.05, 0.5, 4.4]}, "second": {"300 K": [0.0048, 0.048, 0.45, 2.9], "600 K": [0.0021, 0.021, 0.21, 1.7], "900 K": [0.0014, 0.014, 0.14, 1.2]}, "third": {"300 K": [0.0026, 0.026, 0.24, 1.7], "600 K": [0.0014, 0.014, 0.14, 1.1], "900 K": [0.00093, 0.0093, 0.092, 0.81]}}, "fermi_level_below_the_valence_band_top_eV": {"300 K": [-0.13, -0.07, -0.01, 0.07], "600 K": [-0.35, -0.23, -0.11, 0.02], "900 K": [-0.59, -0.41, -0.23, -0.04]}, "conductivity_mass_in_electron_masses": {"300 K": [3.3, 3.4, 3.6, 5.5], "600 K": [7.3, 7.4, 7.5, 9.2], "900 K": [11, 11, 12, 13]}, "seebeck_mass_in_electron_masses": {"300 K": [3.4, 3.5, 3.6, 4.0], "600 K": [3.9, 3.9, 3.9, 3.8], "900 K": [3.6, 3.6, 3.6, 3.4]}, "highest_power_factor_over_relaxation_time_1e10_W_per_m_K2_s": {"300 K": 7.2, "600 K": 9.2, "900 K": 9.2}, "doping_at_that_power_factor_per_cm3": {"300 K": 4e+20, "600 K": 8e+20, "900 K": 1e+21}, "seebeck_coefficient_at_that_power_factor_microvolt_per_K": {"300 K": 163, "600 K": 190, "900 K": 207}, "gap_of_these_bands_eV": 3.63}, "structure": {"cell": {"a": 6.235, "b": 6.353, "c": 7.437, "alpha": 73.27, "beta": 89.65, "gamma": 82.18}, "sites": [["Lu", "2i", 0.2647, 0.4613, 0.3851], ["Lu", "2i", 0.2681, 0.4525, 0.8939], ["Lu", "2i", 0.4549, 0.9926, 0.7492], ["Ta", "1a", 0, 0, 0], ["Ta", "1b", 0, 0, 0.5], ["O", "2i", 0.0734, 0.6635, 0.1096], ["O", "2i", 0.0797, 0.6753, 0.5471], ["O", "2i", 0.095, 0.9513, 0.7629], ["O", "2i", 0.2939, 0.0684, 0.0204], ["O", "2i", 0.2944, 0.0735, 0.4465], ["O", "2i", 0.4448, 0.3457, 0.6659], ["O", "2i", 0.463, 0.3605, 0.1593]], "relaxed_in": "r²SCAN", "starting_structure": "a guess, made by putting other elements into another crystal's structure, and relaxing or resizing it with learned potentials"}, "ground_state": {"method": "r²SCAN", "program": "dft", "energy_above_hull_meV_per_atom": 8, "magnetic_order": "none"}, "notes_on_the_results": {"notes": ["The bands have a gap of 3.63 eV, against a gap of 3.80 eV without spin–orbit coupling.", "Within 0.3 eV of their top, the valence bands have maxima at Γ (one valley) and at a point near k = (0.48, 0.18, −0.18) (2 valleys, 0.07 eV lower). Here k is in the reciprocal axes of the conventional cell. Valleys with a barrier of under 15 meV between them count as one.", "The highest power factor is sought among the dopings of 10¹⁷ to 10²¹ per cm³ that give the coefficient the carriers' own sign, and leave the Fermi level within 0.5 eV of the gap. At 900 K it is still rising at one of those limits."]}, "run_times": {"this_property": ["r²SCAN+SOC single point with band energies, 3 runs (22 atoms, 36 k-points): from 61 s (bands at 74 k-points) to 1.9 min (bands at 93 k-points) on 16 vCPUs, summing to 4.2 min.", "BoltzTraP2, band interpolation and Boltzmann transport (22 atoms, 25 bands, 232 irreducible k-points): 7 s on 4 vCPUs (AMD EPYC).", "BoltzTraP2, band interpolation and search for valleys (22 atoms, 25 bands, 232 irreducible k-points): 3 s on 4 vCPUs (AMD EPYC).", "Together these used 68 vCPU-minutes."]}}